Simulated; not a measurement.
{"title": "Infrared bands before and after a step. Ligand exchange on a hydrogen-ended face, on Si(100)-(2×1), with one H on each dimer atom: Si(nPr)Cl₃ binds at Si–H and loses Cl as HCl", "sort": "ligand exchange on a hydrogen-ended face", "process": "Steps of this sort occur in an inhibitor's adsorption for area-selective deposition. These molecules and this surface are one of many combinations that were calculated for comparison, and need not be a working process.", "equation": "Si–H* + Si(nPr)Cl₃ → Si–Si(nPr)Cl₂* + HCl", "notation": "A star marks what is bound to the surface. nPr is propyl.", "surface": "Si(100)-(2×1), with one H on each dimer atom", "molecules": ["Si(nPr)Cl₃, trichloro(propyl)silane", "HCl, hydrogen chloride"], "series": [{"series": "on several surfaces: Si(nPr)Cl₃ binds at X–H and loses Cl as HCl", "what_changes": "the surface", "here": "Si(100)-(2×1), with one H on each dimer atom"}, {"series": "on Si(100)-(2×1), with one H on each dimer atom: Si(nPr)L₃ binds at Si–H and loses L as HL", "what_changes": "the ligand L", "here": "Cl"}, {"series": "on Si(100)-(2×1), with one H on each dimer atom: a precursor of Si binds at Si–H and loses Cl as HCl", "what_changes": "the rest of the precursor", "here": "Si(nPr)Cl₃"}], "method": {"structures": "The slab was cut from the bulk crystal, with 7 atomic layers and an H-capped back. The lowest 2 layers and their H are held. The cell has r²SCAN+rVV10's own lattice constants. This is the flat monohydride, whereas a wafer that was last cleaned in HF is rougher and richer in H. A learned potential (or in a few steps a rule) proposed the step's product, and r²SCAN+rVV10 in our DFT code relaxed it and the surface before the step. Lower forms may exist. The periodic cell is 10.87 by 10.87 Å at 90°, with about 10 Å of vacuum along z. For this record each method relaxed all but the 32 held atoms again, in that same cell, by our quasi-Newton optimiser on VASP's forces, to 0.015 eV/Å unless a doubt says otherwise.", "dft": "Plane-wave PAW DFT in VASP 6.6.1, with a cutoff of 520 eV, a 2×2 mesh of k-points shifted from Γ by 0.5 and 0.5 of a step, Gaussian smearing of 0.01 eV, a dipole correction, and no spin unless a note says so. A value is r²SCAN+rVV10's unless it names another method.", "vibrations": "Each method's force constants are from central differences of its forces, at ±0.03 Å, or ±0.015 Å for an H on C, N, O, F or another H. Only the atoms whose positions are listed move: the added and the reacting groups, some other groups whose bond to H the step stretches, shortens or turns, and some of the atoms that hold them. The others are held in place, and atoms that a translation of the slab relates share their constants.", "bands": "A band gathers nearby modes with one assignment, and gives their summed intensity and their mean wavenumber, weighted by the intensities of r²SCAN+rVV10's modes. Another method's modes, and those with every moving H replaced by D, are matched by overlap, and left out where that is poor. Modes under 300 cm⁻¹ aren't given, nor the slab's own, nor most that are dark because like groups move out of phase. A band's coupling is the kinetic energy that the held neighbours would have as free masses, as a share of its own. It's stated from 4%, where the band is less sure, and the band is left out from 8%, or from 30% for a ligand's own motion. Some that are given still lie among the slab's own phonons, and would mix with them.", "assignments": "Our code makes the assignments, by each bond's share of the potential energy and the bends' kinetic energies. Shares are rough for bends, and for bonds in a ring or a bridge, so a name with a share under half is unsure too. “On” lists a group's bonded neighbours, and a dash says nothing of a bond's order. Symmetric and antisymmetric compare a bridge's bonds to like atoms, and otherwise the like bonds of the atom that is named first. A force constant is the Cartesian one between the bond's two atoms, along the bond, and not a valence one.", "intensities": "An intensity is the usual double-harmonic one, per mole of cells, for only the named directions of the field. The normal one is from the slope of the whole cell's dipole, so it includes the slab's screening, and is that for a field in the vacuum. That slope is found from the forces in fields of ±0.1 V/Å. The in-plane one sums both directions, from PBEsol's Born charges by perturbation theory, with no dipole correction. These are rough on so few k-points, and what their sum misses zero by is taken off the slab's own heavy atoms. ", "anharmonicity": "“With anharmonicity” is an estimate for stretches of H, which takes each bond as a Morse oscillator whose exponent is from DFT's forces at ±0.06 Å, with one exponent for all of a carbon's H. It's rough for hydrogen-bonded groups."}, "known_errors": ["Against 31 measured bands of groups on semiconductors, r²SCAN+rVV10's wavenumbers (with anharmonicity for stretches of H, and otherwise harmonic) are a median 0.6% off, or 12 cm⁻¹, with 12 too high. 30 are within 6%, and the worst is 7% off. Of 23 differences of 20 cm⁻¹ or more between like bands, 23 have the right sign, and their median error is 30%. That passed our marks, which were a median of 2.5%, nine in ten within 6%, four signs in five, and differences to 50%.", "Intensities weren't checked on surfaces. In 21 measured bands of 8 small gases, r²SCAN+rVV10's are a median 18% off, and lie between 0.7 and 1.6 times the measured ones, which are themselves unsure by 10 to 20%.", "On 10 structures, letting one more shell of atoms move moved the bands above 1200 cm⁻¹ by a median of under 0.1% (at most 0.9%), and moved or split the lower ones by a median 0.7% (at most 7.4%). The former's intensities of over 10 km/mol changed by a median of under 1% (at most 87%).", "On 10 structures, a cutoff of 800 eV with finer grids (or on a metal a finer k-mesh and semicore shells) moved the bands above 1200 cm⁻¹ by a median 0.4% (at most 0.9%), and moved or split the lower ones by a median 0.2% (at most 2.1%). The former's intensities of over 10 km/mol changed by a median 3% (at most 25%).", "Wavenumbers are unscaled, and are for this one structure at rest, with its periodic images moving in phase. Overtones, Fermi resonances, line widths, temperature, other conformers and sites, and coupling to groups that are held are all left out."], "before_the_step": {"moving_atoms": "Si₃H₃", "modes_given": "9 of 18", "bands": [{"assignment": "Si–H stretch of SiH on three Si", "at": "Si50 Si55 Si56", "modes": 3, "harmonic_per_cm": {"r²SCAN+rVV10": 2159, "rev-vdW-DF2": 2083, "PBEsol": 2097}, "range_per_cm": [2155, 2159], "with_anharmonicity_per_cm": 2078, "harmonic_with_D_per_cm": 1553, "bond_Å": {"r²SCAN+rVV10": 1.493, "rev-vdW-DF2": 1.505, "PBEsol": 1.506}, "force_constant_eV_per_Å2": 16.1}, {"assignment": "bend of SiH on three Si", "at": "Si50 Si55 Si56", "modes": 6, "harmonic_per_cm": {"r²SCAN+rVV10": 616, "rev-vdW-DF2": 590, "PBEsol": 581}, "range_per_cm": [609, 625], "harmonic_with_D_per_cm": 455, "normal_intensity_km_per_mol": {"r²SCAN+rVV10": 0.7, "rev-vdW-DF2": 0.7, "PBEsol": 0.4}}], "agreement": "rev-vdW-DF2's wavenumbers lie a mean 3.9% below r²SCAN+rVV10's. PBEsol's wavenumbers lie a mean 4.3% below r²SCAN+rVV10's.", "positions_Å": "Si50 5.94 7.65 13.69; Si55 8.66 10.36 13.69; Si56 11.38 13.08 13.69; H74 5.56 8.02 15.09; H79 8.28 10.74 15.09; H80 11.00 13.46 15.09"}, "after_the_step": {"moving_atoms": "Si₄C₃H₉Cl₂", "modes_given": "32 of 54", "bands": [{"assignment": "antisymmetric C–H stretch of CH₃ on C", "at": "C82", "modes": 2, "harmonic_per_cm": {"r²SCAN+rVV10": 3089, "rev-vdW-DF2": 3004, "PBEsol": 3020}, "range_per_cm": [3086, 3093], "with_anharmonicity_per_cm": 2960, "harmonic_with_D_per_cm": 2288, "normal_intensity_km_per_mol": {"r²SCAN+rVV10": 15, "rev-vdW-DF2": 14, "PBEsol": 11}, "in_plane_intensity_km_per_mol": {"PBEsol": 54}, "bond_Å": {"r²SCAN+rVV10": 1.094, "rev-vdW-DF2": 1.102, "PBEsol": 1.104}, "force_constant_eV_per_Å2": 29.7}, {"assignment": "antisymmetric C–H stretch of CH₂ on C and Si", "at": "C84", "share_percent": 53, "mixed_with": "antisymmetric C–H stretch of CH₂ on two C (42%)", "modes": 1, "harmonic_per_cm": {"r²SCAN+rVV10": 3047, "rev-vdW-DF2": 2964, "PBEsol": 2983}, "with_anharmonicity_per_cm": 2917, "harmonic_with_D_per_cm": 2255, "normal_intensity_km_per_mol": {"r²SCAN+rVV10": 1.8, "rev-vdW-DF2": 1.4, "PBEsol": 0.8}, "in_plane_intensity_km_per_mol": {"PBEsol": 6.4}, "bond_Å": {"r²SCAN+rVV10": 1.099, "rev-vdW-DF2": 1.107, "PBEsol": 1.108}, "force_constant_eV_per_Å2": 28.9}, {"assignment": "C–H stretch of CH₂ on two C", "at": "C83", "share_percent": 52, "mixed_with": "antisymmetric C–H stretch of CH₂ on C and Si (46%)", "modes": 1, "harmonic_per_cm": {"r²SCAN+rVV10": 3030, "rev-vdW-DF2": 2948, "PBEsol": 2962}, "with_anharmonicity_per_cm": 2900, "harmonic_with_D_per_cm": 2243, "normal_intensity_km_per_mol": {"r²SCAN+rVV10": 0.2, "rev-vdW-DF2": 0.6, "PBEsol": 0.0}, "in_plane_intensity_km_per_mol": {"PBEsol": 3.9}, "bond_Å": {"r²SCAN+rVV10": 1.096, "rev-vdW-DF2": 1.105, "PBEsol": 1.107}, "force_constant_eV_per_Å2": 29.0}, {"assignment": "symmetric C–H stretch of CH₃ on C", "at": "C82", "modes": 1, "harmonic_per_cm": {"r²SCAN+rVV10": 3013, "rev-vdW-DF2": 2935, "PBEsol": 2941}, "with_anharmonicity_per_cm": 2883, "harmonic_with_D_per_cm": 2164, "normal_intensity_km_per_mol": {"r²SCAN+rVV10": 8.3, "rev-vdW-DF2": 6.6, "PBEsol": 6.1}, "in_plane_intensity_km_per_mol": {"PBEsol": 21}, "bond_Å": {"r²SCAN+rVV10": 1.094, "rev-vdW-DF2": 1.102, "PBEsol": 1.104}, "force_constant_eV_per_Å2": 29.7}, {"assignment": "symmetric C–H stretch of CH₂ on C and Si", "at": "C84", "share_percent": 59, "mixed_with": "symmetric C–H stretch of CH₂ on two C (39%)", "modes": 1, "harmonic_per_cm": {"r²SCAN+rVV10": 2995, "rev-vdW-DF2": 2915, "PBEsol": 2930}, "with_anharmonicity_per_cm": 2865, "harmonic_with_D_per_cm": 2179, "normal_intensity_km_per_mol": {"r²SCAN+rVV10": 6.4, "rev-vdW-DF2": 4.5, "PBEsol": 2.3}, "in_plane_intensity_km_per_mol": {"PBEsol": 16}, "bond_Å": {"r²SCAN+rVV10": 1.099, "rev-vdW-DF2": 1.107, "PBEsol": 1.109}, "force_constant_eV_per_Å2": 28.9}, {"assignment": "symmetric C–H stretch of CH₂ on two C", "at": "C83", "share_percent": 58, "mixed_with": "symmetric C–H stretch of CH₂ on C and Si (42%)", "modes": 1, "harmonic_per_cm": {"r²SCAN+rVV10": 2985, "rev-vdW-DF2": 2905, "PBEsol": 2916}, "with_anharmonicity_per_cm": 2855, "harmonic_with_D_per_cm": 2172, "normal_intensity_km_per_mol": {"r²SCAN+rVV10": 3.3, "rev-vdW-DF2": 3.8, "PBEsol": 4.3}, "in_plane_intensity_km_per_mol": {"PBEsol": 2.3}, "bond_Å": {"r²SCAN+rVV10": 1.098, "rev-vdW-DF2": 1.107, "PBEsol": 1.109}, "force_constant_eV_per_Å2": 28.3}, {"assignment": "Si–H stretch of SiH on three Si", "at": "Si50 Si56", "modes": 2, "harmonic_per_cm": {"r²SCAN+rVV10": 2177, "rev-vdW-DF2": 2102, "PBEsol": 2109}, "range_per_cm": [2174, 2179], "with_anharmonicity_per_cm": 2097, "harmonic_with_D_per_cm": 1566, "bond_Å": {"r²SCAN+rVV10": 1.489, "rev-vdW-DF2": 1.502, "PBEsol": 1.504}, "force_constant_eV_per_Å2": 16.4}, {"assignment": "antisymmetric deformation of CH₃ on C", "at": "C82", "modes": 2, "harmonic_per_cm": {"r²SCAN+rVV10": 1486, "rev-vdW-DF2": 1442, "PBEsol": 1419}, "range_per_cm": [1483, 1488], "harmonic_with_D_per_cm": 1081, "normal_intensity_km_per_mol": {"r²SCAN+rVV10": 5.4, "rev-vdW-DF2": 5.0, "PBEsol": 6.0}, "in_plane_intensity_km_per_mol": {"PBEsol": 9.9}}, {"assignment": "scissor of CH₂ on two C", "at": "C83", "share_percent": 72, "mixed_with": "antisymmetric deformation of CH₃ on C (25%)", "modes": 1, "harmonic_per_cm": {"r²SCAN+rVV10": 1471, "rev-vdW-DF2": 1427, "PBEsol": 1404}, "normal_intensity_km_per_mol": {"r²SCAN+rVV10": 0.0, "rev-vdW-DF2": 0.0, "PBEsol": 0.1}, "in_plane_intensity_km_per_mol": {"PBEsol": 26}}, {"assignment": "scissor of CH₂ on C and Si", "at": "C84", "modes": 1, "harmonic_per_cm": {"r²SCAN+rVV10": 1416, "rev-vdW-DF2": 1381, "PBEsol": 1358}, "harmonic_with_D_per_cm": 1042, "normal_intensity_km_per_mol": {"r²SCAN+rVV10": 1.1, "rev-vdW-DF2": 0.9, "PBEsol": 1.0}, "in_plane_intensity_km_per_mol": {"PBEsol": 3.0}}, {"assignment": "umbrella of CH₃ on C", "at": "C82", "modes": 1, "harmonic_per_cm": {"r²SCAN+rVV10": 1393, "rev-vdW-DF2": 1358, "PBEsol": 1335}, "normal_intensity_km_per_mol": {"r²SCAN+rVV10": 2.4, "rev-vdW-DF2": 2.3, "PBEsol": 3.4}, "in_plane_intensity_km_per_mol": {"PBEsol": 1.5}}, {"assignment": "wag of CH₂ on two C", "at": "C83", "share_percent": 65, "modes": 1, "harmonic_per_cm": {"r²SCAN+rVV10": 1351, "rev-vdW-DF2": 1315, "PBEsol": 1297}, "normal_intensity_km_per_mol": {"r²SCAN+rVV10": 0.3, "rev-vdW-DF2": 0.3, "PBEsol": 0.2}, "in_plane_intensity_km_per_mol": {"PBEsol": 0.4}}, {"assignment": "twist of CH₂ on two C", "at": "C83", "share_percent": 64, "mixed_with": "twist of CH₂ on C and Si (15%)", "modes": 1, "harmonic_per_cm": {"r²SCAN+rVV10": 1317, "rev-vdW-DF2": 1278, "PBEsol": 1263}, "harmonic_with_D_per_cm": 967, "normal_intensity_km_per_mol": {"r²SCAN+rVV10": 0.3, "rev-vdW-DF2": 0.3, "PBEsol": 0.3}, "in_plane_intensity_km_per_mol": {"PBEsol": 1.7}}, {"assignment": "twist of CH₂ on C and Si", "at": "C84", "share_percent": 36, "mixed_with": "rock of CH₃ on C (35%)", "modes": 1, "harmonic_per_cm": {"r²SCAN+rVV10": 1225, "rev-vdW-DF2": 1190, "PBEsol": 1173}, "harmonic_with_D_per_cm": 994, "normal_intensity_km_per_mol": {"r²SCAN+rVV10": 1.0, "rev-vdW-DF2": 1.0, "PBEsol": 0.8}, "in_plane_intensity_km_per_mol": {"PBEsol": 7.5}}, {"assignment": "wag of CH₂ on C and Si", "at": "C84", "share_percent": 72, "mixed_with": "rock of CH₃ on C (16%)", "modes": 1, "harmonic_per_cm": {"r²SCAN+rVV10": 1207, "rev-vdW-DF2": 1174, "PBEsol": 1155}, "harmonic_with_D_per_cm": 1007, "normal_intensity_km_per_mol": {"r²SCAN+rVV10": 0.5, "rev-vdW-DF2": 0.8, "PBEsol": 0.6}, "in_plane_intensity_km_per_mol": {"PBEsol": 1.0}}, {"assignment": "C–C stretch of CH₂ on C and Si", "at": "C84", "share_percent": 38, "mixed_with": "rock of CH₃ on C (33%); wag of CH₂ on C and Si (19%)", "modes": 1, "harmonic_per_cm": {"r²SCAN+rVV10": 1077, "rev-vdW-DF2": 1050, "PBEsol": 1059}, "normal_intensity_km_per_mol": {"r²SCAN+rVV10": 0.0, "rev-vdW-DF2": 0.0, "PBEsol": 0.0}, "in_plane_intensity_km_per_mol": {"PBEsol": 32}, "bond_Å": {"r²SCAN+rVV10": 1.532, "rev-vdW-DF2": 1.536, "PBEsol": 1.527}, "force_constant_eV_per_Å2": 16.7}, {"assignment": "C–C stretch of CH₃ on C", "at": "C82", "share_percent": 65, "mixed_with": "C–C stretch of CH₂ on C and Si (16%)", "modes": 1, "harmonic_per_cm": {"r²SCAN+rVV10": 1042, "rev-vdW-DF2": 1019, "PBEsol": 1029}, "harmonic_with_D_per_cm": 857, "normal_intensity_km_per_mol": {"r²SCAN+rVV10": 0.2, "rev-vdW-DF2": 0.1, "PBEsol": 0.0}, "in_plane_intensity_km_per_mol": {"PBEsol": 3.3}, "bond_Å": {"r²SCAN+rVV10": 1.524, "rev-vdW-DF2": 1.529, "PBEsol": 1.521}, "force_constant_eV_per_Å2": 18.2}, {"assignment": "twist of CH₂ on C and Si", "at": "C84", "share_percent": 48, "mixed_with": "rock of CH₃ on C (28%)", "modes": 1, "harmonic_per_cm": {"r²SCAN+rVV10": 1001, "rev-vdW-DF2": 977, "PBEsol": 962}, "harmonic_with_D_per_cm": 733, "normal_intensity_km_per_mol": {"r²SCAN+rVV10": 4.8, "rev-vdW-DF2": 4.2, "PBEsol": 4.6}, "in_plane_intensity_km_per_mol": {"PBEsol": 3.8}}, {"assignment": "C–C stretch of CH₂ on C and Si", "at": "C84", "share_percent": 34, "mixed_with": "C–C stretch of CH₃ on C (23%); rock of CH₃ on C (22%)", "modes": 1, "harmonic_per_cm": {"r²SCAN+rVV10": 907, "rev-vdW-DF2": 884, "PBEsol": 889}, "normal_intensity_km_per_mol": {"r²SCAN+rVV10": 0.4, "rev-vdW-DF2": 0.4, "PBEsol": 0.5}, "in_plane_intensity_km_per_mol": {"PBEsol": 0.4}, "bond_Å": {"r²SCAN+rVV10": 1.532, "rev-vdW-DF2": 1.536, "PBEsol": 1.527}, "force_constant_eV_per_Å2": 16.7}, {"assignment": "rock of CH₃ on C", "at": "C82", "share_percent": 31, "mixed_with": "rock of CH₂ on two C (27%); rock of CH₂ on C and Si (22%)", "modes": 1, "harmonic_per_cm": {"r²SCAN+rVV10": 802, "rev-vdW-DF2": 781, "PBEsol": 765}, "harmonic_with_D_per_cm": 617, "normal_intensity_km_per_mol": {"r²SCAN+rVV10": 0.6, "rev-vdW-DF2": 0.9, "PBEsol": 0.6}, "in_plane_intensity_km_per_mol": {"PBEsol": 9.5}}, {"assignment": "Si–C stretch of CH₂ on C and Si", "at": "C84", "share_percent": 64, "modes": 1, "harmonic_per_cm": {"r²SCAN+rVV10": 737, "rev-vdW-DF2": 718, "PBEsol": 718}, "harmonic_with_D_per_cm": 662, "normal_intensity_km_per_mol": {"r²SCAN+rVV10": 7.4, "rev-vdW-DF2": 6.8, "PBEsol": 6.6}, "in_plane_intensity_km_per_mol": {"PBEsol": 62}, "bond_Å": {"r²SCAN+rVV10": 1.861, "rev-vdW-DF2": 1.873, "PBEsol": 1.867}, "force_constant_eV_per_Å2": 14.1}, {"assignment": "rock of CH₂ on C and Si", "at": "C84", "share_percent": 66, "mixed_with": "rock of CH₂ on two C (22%)", "modes": 1, "harmonic_per_cm": {"r²SCAN+rVV10": 687, "rev-vdW-DF2": 671, "PBEsol": 660}, "normal_intensity_km_per_mol": {"r²SCAN+rVV10": 13, "rev-vdW-DF2": 10, "PBEsol": 13}, "in_plane_intensity_km_per_mol": {"PBEsol": 9.6}}, {"assignment": "bend of SiH on three Si", "at": "Si50 Si56", "modes": 4, "harmonic_per_cm": {"r²SCAN+rVV10": 626, "rev-vdW-DF2": 599, "PBEsol": 587}, "range_per_cm": [604, 640], "harmonic_with_D_per_cm": 461, "normal_intensity_km_per_mol": {"r²SCAN+rVV10": 0.3, "rev-vdW-DF2": 0.3, "PBEsol": 0.1}}, {"assignment": "antisymmetric Si–Cl stretch of Cl on Si", "at": "Cl94", "modes": 1, "harmonic_per_cm": {"r²SCAN+rVV10": 545, "rev-vdW-DF2": 524, "PBEsol": 537}, "harmonic_with_D_per_cm": 543, "bond_Å": {"r²SCAN+rVV10": 2.069, "rev-vdW-DF2": 2.087, "PBEsol": 2.074}, "force_constant_eV_per_Å2": 13.0}, {"assignment": "symmetric Si–Cl stretch of Cl on Si", "at": "Cl92", "share_percent": 55, "mixed_with": "Si–Si stretch of Si on C, two Cl and Si (30%)", "modes": 1, "harmonic_per_cm": {"r²SCAN+rVV10": 516, "rev-vdW-DF2": 497, "PBEsol": 504}, "harmonic_with_D_per_cm": 489, "bond_Å": {"r²SCAN+rVV10": 2.072, "rev-vdW-DF2": 2.09, "PBEsol": 2.077}, "force_constant_eV_per_Å2": 12.8}, {"assignment": "Si–Si stretch of Si on C, two Cl and Si", "at": "Si81", "share_percent": 30, "mixed_with": "symmetric Si–Cl stretch of Cl on Si (29%); motion of the slab's own bonds (20%)", "modes": 1, "harmonic_per_cm": {"r²SCAN+rVV10": 446, "rev-vdW-DF2": 429, "PBEsol": 431}, "harmonic_with_D_per_cm": 429, "normal_intensity_km_per_mol": {"r²SCAN+rVV10": 0.4, "rev-vdW-DF2": 0.6, "PBEsol": 0.3}, "bond_Å": {"r²SCAN+rVV10": 2.34, "rev-vdW-DF2": 2.351, "PBEsol": 2.347}, "force_constant_eV_per_Å2": 9.1}], "agreement": "rev-vdW-DF2's wavenumbers lie a mean 2.9% below r²SCAN+rVV10's, and it agrees on the order of 60 of 60 pairs of bands 20 to 200 cm⁻¹ apart. PBEsol's wavenumbers lie a mean 3.2% below r²SCAN+rVV10's, and it agrees on the order of 60 of 60 pairs of bands 20 to 200 cm⁻¹ apart.", "positions_Å": "Si50 5.93 7.63 13.69; Si55 8.68 10.34 13.70; Si56 11.39 13.10 13.69; H74 5.50 8.00 15.07; H80 11.04 13.54 15.07; Si81 8.36 10.57 16.01; C82 4.59 11.93 17.33; C83 5.60 11.17 16.48; C84 7.03 11.64 16.74; H85 4.63 13.01 17.13; H86 4.79 11.78 18.40; H87 3.56 11.59 17.14; H88 5.52 10.10 16.70; H89 5.36 11.28 15.42; H90 7.23 11.66 17.82; H91 7.18 12.67 16.38; Cl92 8.06 8.64 16.72; Cl94 10.18 11.19 16.78"}, "difference_spectrum": {"about": "r²SCAN+rVV10's harmonic spectrum of the moving groups alone, after the step less before, for a field along the normal, with Gaussian lines 20 cm⁻¹ wide at half height. These are its largest peaks above 1140 cm⁻¹ that come from the bands given, each as the km/mol of one line of the same height. A band that only shifts makes a loss beside a gain, though one of the two can be too low or too weak to be listed. Gases aren't included. Nor are any groups that were held, whose intensities can change by as much or more, as an adsorbate screens or turns them.", "peaks": [{"per_cm": 3086, "gain": 15, "mostly": "antisymmetric C–H stretch of CH₃ on C"}, {"per_cm": 3047, "gain": 1.9, "mostly": "antisymmetric C–H stretch of CH₂ on C and Si"}, {"per_cm": 3010, "mostly": "symmetric C–H stretch of CH₃ on C"}, {"per_cm": 2996, "gain": 8.9, "mostly": "symmetric C–H stretch of CH₂ on C and Si"}, {"per_cm": 2180, "mostly": "Si–H stretch of SiH on three Si"}, {"per_cm": 2158, "mostly": "Si–H stretch of SiH on three Si"}, {"per_cm": 1486, "gain": 5.2, "mostly": "antisymmetric deformation of CH₃ on C"}, {"per_cm": 1414, "gain": 1.1, "mostly": "scissor of CH₂ on C and Si"}, {"per_cm": 1393, "gain": 2.5, "mostly": "umbrella of CH₃ on C"}, {"per_cm": 1224, "gain": 1.0, "mostly": "twist of CH₂ on C and Si"}], "held_groups": "By PBEsol's forces in fields of ±0.1 V/Å, and with each bond as a local mode, the held bonds' stretches' summed normal intensity goes from 68 to 40 km/mol for 5 Si–H."}, "run_times": ["r²SCAN+rVV10 relaxation in VASP, after a rough warm-up in PBEsol, 2 runs (80 to 92 atoms): 353 to 842 s each on 32 vCPUs (AMD EPYC).", "r²SCAN+rVV10 force constants and dipole derivatives by finite differences in VASP, after a rough warm-up in PBEsol, 7 runs (80 to 92 atoms): 1,436 to 6,055 s each on 32 vCPUs (AMD EPYC, Intel Xeon).", "r²SCAN+rVV10 forces in two fields along the normal in VASP, after a rough warm-up in PBEsol, 2 runs (80 to 92 atoms): 317 to 670 s each on 32 vCPUs (AMD EPYC, Intel Xeon).", "rev-vdW-DF2 relaxation in VASP, after a rough warm-up in PBEsol, 2 runs (80 to 92 atoms): 439 to 959 s each on 16 vCPUs (AMD EPYC, Intel Xeon).", "rev-vdW-DF2 force constants and dipole derivatives by finite differences in VASP, after a rough warm-up in PBEsol, 4 runs (80 to 92 atoms): 1,046 to 5,865 s each on 16 vCPUs (AMD EPYC).", "rev-vdW-DF2 forces in two fields along the normal in VASP, after a rough warm-up in PBEsol, 2 runs (80 to 92 atoms): 647 to 817 s each on 16 vCPUs (AMD EPYC, Intel Xeon).", "PBEsol relaxation in VASP, after a rough warm-up in PBEsol, 2 runs (80 to 92 atoms): 270 to 431 s each on 16 vCPUs (AMD EPYC).", "PBEsol force constants and dipole derivatives by finite differences in VASP, after a rough warm-up in PBEsol, 4 runs (80 to 92 atoms): 602 to 3,588 s each on 16 vCPUs (AMD EPYC).", "PBEsol Born charges by perturbation theory in VASP, after a rough warm-up in PBEsol, 2 runs (80 to 92 atoms): 1,164 to 1,192 s each on 16 vCPUs (AMD EPYC, Intel Xeon).", "PBEsol forces in two fields along the normal in VASP, after a rough warm-up in PBEsol, 2 runs (80 to 92 atoms): 228 to 392 s each on 16 vCPUs (AMD EPYC)."]}